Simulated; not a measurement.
{"formula": "LiAl(PO4)(OH)", "space_group": "P-1", "property": "relaxed structure and ground state", "method": {"name": "BLYP", "program": "dft", "in_general": "The crystal is relaxed with density functional theory in a plane-wave PAW code, using BLYP, a GGA functional, with spin. DFT starts from a learned potential's guess (PET-MAD or PET-OMat) where that lies near the starting structure, and from the starting structure too where the guess goes far. A few collinear magnetic orders are tried wherever a moment survives, and the relaxation keeps the starting symmetry unless such an order lowers it. All this is at 0 K, for perfectly ordered crystals, without zero-point energy, spin–orbit coupling, a Hubbard U or long-range dispersion forces."}, "structure": {"cell": {"a": 5.119, "b": 5.284, "c": 7.191, "alpha": 106.6, "beta": 109.3, "gamma": 97.82}, "sites": [["Li", "2i", 0.2486, 0.6074, 0.1809], ["Al", "1a", 0, 0, 0], ["Al", "1b", 0, 0, 0.5], ["H", "2i", 0.3367, 0.0661, 0.3441], ["P", "2i", 0.3269, 0.6433, 0.7666], ["O", "2i", 0.1287, 0.6789, 0.8931], ["O", "2i", 0.1375, 0.9559, 0.2741], ["O", "2i", 0.2643, 0.7967, 0.6093], ["O", "2i", 0.2979, 0.3352, 0.6589], ["O", "2i", 0.3538, 0.2455, 0.0791]], "relaxed_in": "BLYP", "starting_structure": "a measured one from the Crystallography Open Database", "before_relaxation": {"space_group": "P-1", "cell": {"a": 5.032, "b": 5.188, "c": 7.019, "alpha": 106.62, "beta": 109.27, "gamma": 97.9}, "sites": [["Li", "2i", 0.2506, 0.6102, 0.1899], ["Al", "1a", 0, 0, 0], ["Al", "1b", 0, 0, 0.5], ["H", "2i", 0.312, 0.054, 0.348], ["P", "2i", 0.3261, 0.6418, 0.7665], ["O", "2i", 0.1221, 0.6753, 0.8897], ["O", "2i", 0.1361, 0.9581, 0.2735], ["O", "2i", 0.2627, 0.7903, 0.6035], ["O", "2i", 0.3018, 0.3326, 0.6592], ["O", "2i", 0.3562, 0.24, 0.0743]]}}, "values": {"volume_Å3_per_atom": 9.45, "density_g_per_cm3": 2.85, "formation_energy_eV_per_atom": -2.402, "band_gap_eV": 5.72, "least_direct_gap_eV": 5.75, "magnetic_order": "none"}, "measured": ["Measured at an unlisted temperature: a = 5.032 Å, b = 5.188 Å, c = 7.019 Å, α = 106.62°, β = 109.27° and γ = 97.90° (Groat et al., American Mineralogist 75, 992, 1990; COD 9001290). The relaxed volume is 6.2% larger. In the measured cell, the relaxed fractional coordinates put every atom but H within 0.06 Å of its measured place, and every H within 0.15 Å. A measured place of H is often rough, above all where it was found with X-rays, which hardly see H and put it too near the atom that it is bonded to."], "notes_on_the_results": {"notes": ["Relaxed LiAl(PO₄)(OH): space group P-1, 18 atoms in the primitive cell, 9.45 Å³ per atom, 2.85 g/cm³", "Neighbours: Li has 5 O at 2.00 to 2.16 Å. Al1 and Al2 have 6 O at 1.88 to 1.96 Å [AlO₆ octahedron, angles 86 to 94°]. H has 1 O at 0.98 Å, and faces 1 O at 1.95 Å (O–H···O 160°). P has 4 O (3 at 1.55 and 1 at 1.57 Å). O1 has 1 P at 1.57 Å, 1 Al at 1.95 Å and 2 Li at 2.09 and 2.11 Å. O2 has 1 H at 0.98 Å, 2 Al at 1.94 and 1.96 Å and 1 Li at 2.00 Å. O3 has 1 P at 1.55 Å and 1 Al at 1.94 Å (P–O–Al 141°). O4 and O5 have 1 P at 1.55 Å, 1 Al at 1.88 to 1.93 Å and 1 Li at 2.06 to 2.16 Å. The shortest Li–Li distance is 2.77 Å, Li–Al 2.96 Å and Al–Al 3.60 Å.", "DFT ends in this structure both from the starting structure and from a learned potential's guess.", "Formation energy: −2.402 eV per atom, from bcc Li (space group Im-3m), fcc Al (space group Fm-3m), H₂ molecules, black P (space group Cmce; measured enthalpies usually start from red P or else from white P, which lies higher) and O₂ molecules.", "Magnetism: no moments survive from a start with parallel spins.", "Band gap (BLYP): 5.72 eV, indirect, from the zone-boundary point k = (0.5, 0, −0.5) to Γ. The least direct gap is 5.75 eV, at Γ. Here k is in the reciprocal axes of the conventional cell."]}, "run_times": {"this_calculation": ["BLYP single point, 2 runs (18 atoms, 72 k-points, spin-polarised): 15 to 18 s each on 4 vCPUs (AMD EPYC).", "BLYP single point (18 atoms, 270 k-points): 5 s on 16 vCPUs (AMD EPYC).", "BLYP relaxation, 2 runs (18 atoms): 6 s (45 k-points, 7 steps) and 8 s (72 k-points, 8 steps) on 16 vCPUs (Intel Xeon).", "BLYP single point with band energies (18 atoms, 72 k-points, bands at 185 k-points): 7 s on 16 vCPUs (AMD EPYC).", "BLYP single point with band energies, 2 runs (18 atoms, 72 k-points): 6 s (bands at 15 k-points) and 7 s (bands at 30 k-points) on 4 vCPUs (AMD EPYC).", "Together these used 10 vCPU-minutes."]}}